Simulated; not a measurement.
{"formula": "SrCu2O2", "space_group": "I4_1/amd", "property": "shifts of the vibrations at Γ with pressure", "method": {"name": "harmonic modes at Γ, from force constants by perturbation theory in r²SCAN, in cells with 2% less and more volume, with the shape and atoms relaxed", "program": "The DFT code, with our own scripts for the modes and their slopes", "known_error": "In our tests on 14 insulators without moments, half of 62 measured slopes, all under 10 cm⁻¹ per GPa, were met within 0.4, and nine in ten within 1.1."}, "notes": ["A Grüneisen parameter is −d ln ν/d ln V, and a slope is that times the frequency over the bulk modulus, both at zero pressure and 0 K.", "In our tests, two codes' Grüneisen parameters differed by up to 0.15 for lines above 170 cm⁻¹, and mostly by up to 0.4 for those from 90 to 150, and none under 90 was compared. For a line near 90 cm⁻¹ that pressure softens fast, they were −5.9 and −4.4.", "Polar modes are taken at their transverse frequencies.", "The remaining notes are on the crystal's structure and ground state.", "r²SCAN binds monovalent Cu in oxides too weakly against divalent Cu and the metal, by about 0.1 eV for each Cu atom in our test against measurement. So it makes Cu₂O unstable against CuO and Cu, though the real one is stable.", "r²SCAN puts Cu's and Ag's filled d levels too high, so such a compound's gap is typically 0.8 to 1.5 eV too narrow, and can close."], "structure": {"origin_choice": 2, "cell": {"a": 5.459, "c": 9.795}, "sites": [["Sr", "4a", 0, 0.75, 0.125], ["Cu", "8d", 0, 0, 0.5], ["O", "8e", 0, 0.25, 0.1251]], "relaxed_in": "r²SCAN", "starting_structure": "a calculated one from the Materials Project"}, "values": {"highest_mode_slope_cm-1_per_GPa": 6.4, "highest_mode_gruneisen_parameter": 0.79, "least_gruneisen_parameter_of_modes_from_50_cm-1": -1.6, "modes": [{"frequency_cm-1": 57, "symmetry": "Eu", "allowed_in": "infrared", "gruneisen_parameter": -1.6, "slope_cm-1_per_GPa": -1.2, "kinetic_energy_and_motion": "Cu 82%, Sr 16%"}, {"frequency_cm-1": 80, "symmetry": "B2u", "allowed_in": "neither Raman nor infrared", "gruneisen_parameter": 1.6, "slope_cm-1_per_GPa": 1.6, "kinetic_energy_and_motion": "Cu 98%"}, {"frequency_cm-1": 113, "symmetry": "Eu", "allowed_in": "infrared", "gruneisen_parameter": -0.5, "slope_cm-1_per_GPa": -0.7, "kinetic_energy_and_motion": "Cu 67%, O 19%"}, {"frequency_cm-1": 122, "symmetry": "Eg", "allowed_in": "Raman", "gruneisen_parameter": 3.5, "slope_cm-1_per_GPa": 5.7, "kinetic_energy_and_motion": "Sr 98%"}, {"frequency_cm-1": 126, "symmetry": "Eu", "allowed_in": "infrared", "gruneisen_parameter": 4.5, "slope_cm-1_per_GPa": 7.5, "kinetic_energy_and_motion": "Cu 51%, Sr 35%"}, {"frequency_cm-1": 127, "symmetry": "A2u", "allowed_in": "infrared", "gruneisen_parameter": 0.4, "slope_cm-1_per_GPa": 0.7, "kinetic_energy_and_motion": "Cu 64%, Sr 35%"}, {"frequency_cm-1": 138, "symmetry": "A1u", "allowed_in": "neither Raman nor infrared", "gruneisen_parameter": 0.7, "slope_cm-1_per_GPa": 1.2, "kinetic_energy_and_motion": "Cu 100%"}, {"frequency_cm-1": 141, "symmetry": "Eg", "allowed_in": "Raman", "gruneisen_parameter": 4.3, "slope_cm-1_per_GPa": 7.9, "kinetic_energy_and_motion": "O 98%"}, {"frequency_cm-1": 145, "symmetry": "B1u", "allowed_in": "neither Raman nor infrared", "gruneisen_parameter": 0.3, "slope_cm-1_per_GPa": 0.5, "kinetic_energy_and_motion": "Cu 100%"}, {"frequency_cm-1": 180, "symmetry": "B1g", "allowed_in": "Raman", "gruneisen_parameter": 1.17, "slope_cm-1_per_GPa": 2.8, "kinetic_energy_and_motion": "Sr 100%"}, {"frequency_cm-1": 204, "symmetry": "B2u", "allowed_in": "neither Raman nor infrared", "gruneisen_parameter": 0.56, "slope_cm-1_per_GPa": 1.5, "kinetic_energy_and_motion": "Cu 77%, O 23%"}, {"frequency_cm-1": 222, "symmetry": "A2u", "allowed_in": "infrared", "gruneisen_parameter": 0.88, "slope_cm-1_per_GPa": 2.6, "kinetic_energy_and_motion": "Cu 56%, Sr 29%, O 15%"}, {"frequency_cm-1": 248, "symmetry": "Eu", "allowed_in": "infrared", "gruneisen_parameter": 1.26, "slope_cm-1_per_GPa": 4.1, "kinetic_energy_and_motion": "O 80%, Cu 20%"}, {"frequency_cm-1": 514, "symmetry": "Eg", "allowed_in": "Raman", "gruneisen_parameter": -0.08, "slope_cm-1_per_GPa": -0.6, "kinetic_energy_and_motion": "O 100%; stretches Cu–O"}, {"frequency_cm-1": 534, "symmetry": "B1g", "allowed_in": "Raman", "gruneisen_parameter": 1.01, "slope_cm-1_per_GPa": 7.2, "kinetic_energy_and_motion": "O 100%; stretches Cu–O"}, {"frequency_cm-1": 534, "symmetry": "A1g", "allowed_in": "Raman", "gruneisen_parameter": 0.9, "slope_cm-1_per_GPa": 6.3, "kinetic_energy_and_motion": "O 100%; stretches Cu–O"}, {"frequency_cm-1": 590, "symmetry": "Eu", "allowed_in": "infrared", "gruneisen_parameter": 0.19, "slope_cm-1_per_GPa": 1.5, "kinetic_energy_and_motion": "O 72%, Cu 28%; stretches Cu–O"}, {"frequency_cm-1": 594, "symmetry": "A2u", "allowed_in": "infrared", "gruneisen_parameter": 0.81, "slope_cm-1_per_GPa": 6.3, "kinetic_energy_and_motion": "O 71%, Cu 28%; stretches Cu–O"}, {"frequency_cm-1": 609, "symmetry": "B2u", "allowed_in": "neither Raman nor infrared", "gruneisen_parameter": 0.79, "slope_cm-1_per_GPa": 6.4, "kinetic_energy_and_motion": "O 75%, Cu 25%; stretches Cu–O"}], "bulk_modulus_GPa": 76, "percent_change_of_axes_for_1_percent_of_volume": {"a": 0.5, "c": 0.0}}, "ground_state": {"method": "r²SCAN", "program": "dft", "energy_above_hull_meV_per_atom": 29, "magnetic_order": "none"}, "notes_on_the_results": {"notes": ["A separate calculation of its harmonic spectrum, by frozen waves, found no imaginary mode at its own wavevectors."]}, "run_times": {"this_property": ["r²SCAN relaxation in a fixed cell, 5 runs (10 atoms, 245 k-points): from 11 s (1 step) to 26 s (3 steps) on 4 vCPUs (AMD EPYC), summing to 90 s.", "r²SCAN DFPT Γ-point phonons with their ground state, 3 runs (10 atoms, 5×5×5 k-mesh): 20 to 28 s each on 16 vCPUs (AMD EPYC), summing to 70 s.", "Together these used 25 vCPU-minutes."]}}